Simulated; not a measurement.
{"formula": "VNi3Al2", "space_group": "P4/mmm", "property": "magnetic ordering temperature, exchange couplings and magnons", "method": {"name": "r²SCAN linear response, with a classical Monte Carlo", "program": "The DFT code and UppASD 6.0.2"}, "notes": ["The spins are turned slightly, with all the electrons free to relax, and the energy is mapped on E = −Σ J e·e over pairs of unit vectors, so a positive J favours parallel spins.", "The Curie–Weiss temperature is much rougher than an ordering temperature, and can have the wrong sign where couplings compete.", "A coupling's neighbours are the number of such pairs that an atom of its first site has, on average.", "An element's sites are numbered as they come in the structure.", "The remaining notes are on the crystal's structure and ground state.", "r²SCAN can give a metal moments that are too large, or that the real one lacks, and can choose the wrong order."], "caution": "Some of these results are doubtful; see the notes after them.", "structure": {"cell": {"a": 2.787, "c": 9.198}, "sites": [["V", "1a", 0, 0, 0], ["Ni", "1d", 0.5, 0.5, 0.5], ["Ni", "2h", 0.5, 0.5, 0.1775], ["Al", "2g", 0, 0, 0.3376]], "relaxed_in": "r²SCAN", "starting_structure": "a calculated one from the Alexandria database"}, "values": {"neel_temperature_K": 137, "mean_field_temperature_K": 278, "curie_weiss_temperature_K": 268, "model_keeps_the_order": true, "magnon_bandwidth_meV": 131, "fastest_magnon_speed_km_per_s": 2.0, "mean_spins_with_what_they_induce_μB": {"V": 2.37}, "chief_couplings": [{"pair": "V–V", "distance_Å": 2.79, "neighbours": 4, "spins": "parallel", "J_meV": 17.7}, {"pair": "V–V", "distance_Å": 3.94, "neighbours": 4, "spins": "parallel", "J_meV": 3.7}, {"pair": "V–V", "distance_Å": 5.57, "neighbours": 4, "spins": "parallel", "J_meV": -5.7}, {"pair": "V–V", "distance_Å": 6.23, "neighbours": 8, "spins": "parallel", "J_meV": 0.9}, {"pair": "V–V", "distance_Å": 7.88, "neighbours": 4, "spins": "parallel", "J_meV": 1.2}, {"pair": "V–V", "distance_Å": 8.36, "neighbours": 4, "spins": "parallel", "J_meV": -1.4}, {"pair": "V–V", "distance_Å": 10.75, "neighbours": 8, "spins": "opposed", "J_meV": 0.6}]}, "ground_state": {"method": "r²SCAN", "program": "dft", "energy_above_hull_meV_per_atom": 32, "magnetic_order": "antiferromagnetic", "kind_of_order_is_decided_in_this_method": false}, "notes_on_the_results": {"notes": ["In this calculation it is a metal. The moment on Ni2 (0.51 μB) counts as induced, and not as a spin. Induced moments are by Hirshfeld's partitioning.", "All of one atom's couplings add up to: V +71.9 meV. In such a sum each counts as positive where it favours this order. The model fades them out between 12 and 24 Å, and each sum is of the faded ones, though the chief couplings are given whole. In the model, parallel spins lie 1.2 meV per spin above this order, with the structure held.", "In the model this order is stable against every small turn, so no spiral, canting or other order lies lower.", "Couplings that oppose this order cancel 40% of those that favour it. The Monte Carlo's figure is sensitive to errors in that share.", "The magnons are from linear spin-wave theory without anisotropy. The higher magnons would be broadened by the electrons' spin flips.", "The response is on a k-mesh of 648 points, with a smearing of 0.1 eV.", "A metal's distant couplings converge slowly. In our test on 142 metals of up to 16 atoms, by the force theorem, a k-mesh 1.5 times as fine, with the couplings faded out by 36 Å, changed the mean-field temperature by a median 1%. It changed those stiffnesses and magnon speeds that we would give as values by a median 3%, and one in ten by over 14%, and it reversed the order's stability against small turns in 9 of the metals.", "The remaining notes are on the crystal's structure and ground state.", "The magnetic order is undecided, since the lowest states are too close to rank with confidence."]}, "run_times": {"this_property": ["r²SCAN single point (12 atoms, 98 k-points, spin-polarised, light settings): 9 s on 4 vCPUs (AMD EPYC).", "r²SCAN single point with exchange couplings (12 atoms, 648 k-points, spin-polarised): 5.2 min on 8 vCPUs (Intel Xeon).", "UppASD, classical Heisenberg Monte Carlo temperature scan with the model's ground state and spin waves (2 spins and 820 couplings per cell, supercells of some thousands of spins): 8.7 min on 2 vCPUs (AMD EPYC).", "Together these used 60 vCPU-minutes."]}}